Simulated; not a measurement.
{"formula": "CsZr2(PO4)3", "space_group": "R-3c", "property": "large polarons", "method": {"name": "r²SCAN, by Fröhlich's model and Feynman's solution of it, from the band masses, the Born charges and the vibrations at Γ", "program": "dft", "known_error": "In our tests on six simple semiconductors and halides, the electrons' coupling lay within 20% of the value that follows from measurements in five (listed by Devreese, arXiv:cond-mat/0004497) and was half of it in CuCl (whose measured phonon we took from memory), and holes, edges of d or f bands and compounds of Pb, Bi or Po weren't tested."}, "notes": ["Masses are in electron masses, at the polar phonons' energy from each band edge, and α is the Fröhlich coupling. The model leaves out short-range forces, which can trap a carrier whatever its α.", "Here k is in the reciprocal vectors of the cell that is given.", "The remaining notes are on the crystal's structure and ground state.", "The gap in r²SCAN is typically 20 to 30% too narrow, by our tests."], "structure": {"cell": {"a": 8.619, "c": 25.093}, "sites": [["Cs", "6b", 0, 0, 0], ["Zr", "12c", 0, 0, 0.1531], ["P", "18e", 0.2823, 0, 0.25], ["O", "36f", 0.0262, 0.2051, 0.8965], ["O", "36f", 0.0674, 0.2177, 0.2032]], "relaxed_in": "r²SCAN", "starting_structure": "a measured one from the Crystallography Open Database"}, "values": {"electron_frohlich_coupling": 5.54, "electron_polaron_binding_meV": null, "electron_polaron_mass_m_e": null, "hole_frohlich_coupling": null, "hole_polaron_binding_meV": null, "hole_polaron_mass_m_e": null, "mean_longitudinal_polar_phonon_meV": 72}, "ground_state": {"method": "r²SCAN", "program": "dft", "energy_above_hull_meV_per_atom": 0, "magnetic_order": "none"}, "notes_on_the_results": {"notes": ["ε∞ is 2.98 and ε₀ is 9.44, and 1/ε∞ − 1/ε₀, as a mean over directions, is 0.229. The longitudinal polar modes that screen most lie between 46 and 147 meV. One mean stands for them only roughly.", "Electrons, at a point near k = (0, 0, 0.7): the conductivity mass is 4.9, and α uses ⟨√m⟩² = 2.7. Summed over the polar modes, α is 5.54, and with a mean phonon of 72 meV the length √(ħ/2mω) is 4.4 Å. The polaron is bound by 440 meV, and its mass is 26. The polaron's binding and mass count as no value, since so strongly coupled a carrier may well trap itself and hop, which a large polaron's model doesn't describe. Many carriers would lie further from the edge than the band was followed, so the conductivity mass and the polaron's mass are rough. Another valley at a point near k = (0.25, 0.37, 1), 0.05 eV further from the gap, is left out.", "Holes, at Γ: the conductivity mass is 8.0, and α uses ⟨√m⟩² = 7.3. Summed over the polar modes, α is 9.08, and with a mean phonon of 72 meV the length √(ħ/2mω) is 2.7 Å. The polaron is bound by 838 meV, and its mass is 540. By direction and band, the masses run from about 2.5 to 11 or more, so one mass stands for them only roughly. The polaron's binding and mass are unsure, since so strongly coupled a carrier may well trap itself and hop, which a large polaron's model doesn't describe. Many carriers would lie further from the edge than the band was followed, so the conductivity mass and the polaron's mass are rough. None of these numbers for the holes counts as a value, since in some directions their band turns back short of the energy at which its mass is fitted, so that the fitted masses jump from one direction to the next.", "Each band within 0.12 eV of an edge is calculated out to 0.4 Å⁻¹ from it, and interpolated smoothly between the calculated directions. The conductivity mass is from the carriers' mean squared speed in those bands, by Boltzmann's weights. Their kT is set to two fifths of the phonons' energy, so that a parabolic band's current would be carried at that energy.", "For the coupling and the range of masses, a band is taken as a parabola in each direction, which understates α and the polaron's mass where it flattens further out. Where it doesn't reach the phonons' energy, the parabola is fitted where it comes nearest to that, and is rough. In the coupling, a split-off band counts by its Boltzmann factor at 300 K, or is left out if it's over 0.04 eV away and flat in some direction. A polaron's mass is the conductivity mass times the factor that Feynman's whole solution gives for the ellipsoid that best fits its band."]}, "run_times": {"this_property": ["r²SCAN DFPT Γ-point phonons, permittivity and Born charges with their ground state (36 atoms, 25 k-points, further k-points of its own for the field's response): 2.2 min on 16 vCPUs (AMD EPYC).", "r²SCAN single point with band energies, 5 runs (36 atoms, 25 k-points): from 7 s (bands at 8 k-points) to 26 s (bands at 70 k-points) on 16 vCPUs (AMD EPYC), summing to 71 s.", "Together these used 55 vCPU-minutes."]}}